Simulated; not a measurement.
{"formula": "Rb6HCl5", "space_group": "C2/m", "property": "spin–orbit splittings at the band edges", "method": {"name": "r²SCAN with spin–orbit coupling", "program": "dft", "known_error": "In our tests on 11 semiconductors with no atom heavier than tellurium, r²SCAN's split-off energies were typically 5% under the measured ones (in Carrier and Wei, arXiv:cond-mat/0403409), while its gaps are usually too narrow, and its spin splittings have had only one test against measurement (Sakano et al., arXiv:1205.3005)."}, "notes": ["The bands, and so the gap, were made self-consistent with spin–orbit coupling, with no atom moved.", "The crystal has an inversion, which with time reversal keeps every level twofold, so no band's spins are split.", "Coordinates of k are in the reciprocal axes of the conventional cell.", "The remaining notes are on the crystal's structure and ground state.", "The gap in r²SCAN+rVV10 is typically 20 to 30% too narrow, by our tests."], "structure": {"cell": {"a": 7.934, "b": 13.735, "c": 7.928, "beta": 109.52}, "sites": [["Rb", "4i", 0.2392, 0, 0.7563], ["Rb", "8j", 0.2414, 0.1606, 0.2429], ["H", "2a", 0, 0, 0], ["Cl", "2d", 0, 0.5, 0.5], ["Cl", "4g", 0, 0.334, 0], ["Cl", "4h", 0, 0.1704, 0.5]], "relaxed_in": "r²SCAN+rVV10", "starting_structure": "a calculated one from the Alexandria database"}, "values": {"r²SCAN_gap_without_the_coupling_eV": 4.16, "r²SCAN_gap_with_the_coupling_eV": 4.17, "valence_top_at": "near k = (0.38, 0.96, −0.17)", "conduction_bottom_at": "Γ", "valence_spin_splitting_meV": 0, "valence_spin_splitting_coefficient_α_eV_Å": 0, "conduction_spin_splitting_meV": 0, "conduction_spin_splitting_coefficient_α_eV_Å": 0}, "ground_state": {"method": "r²SCAN+rVV10", "program": "dft", "energy_above_hull_meV_per_atom": 11, "magnetic_order": "none"}, "notes_on_the_results": {"notes": ["Without the coupling, neither edge is a threefold level that lies clear of the other bands, so no split-off energy is given."]}, "run_times": {"this_property": ["r²SCAN single point, 2 runs (12 atoms): 9 s (3×3×3 k-mesh) and 18 s (96 k-points) on 4 vCPUs (Intel Xeon).", "r²SCAN single point with band energies, 2 runs (12 atoms, 3×3×3 k-mesh): 11 s (bands at 81 k-points) and 12 s (bands at 43 k-points) on 16 vCPUs (Intel Xeon).", "r²SCAN+SOC single point with band energies (12 atoms, 3×3×3 k-mesh, with a search for the band edges over many further k-points): 17 s on 16 vCPUs (Intel Xeon).", "Together these used 12 vCPU-minutes."]}}